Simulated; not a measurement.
{"formula": "Rh6Sn5B2", "space_group": "P-62m", "property": "optical response and colour of a metal", "method": {"name": "r²SCAN", "program": "dft", "known_error": "In our tests on 21 metals, its reflectance near 633 nm missed the measured one by 4 percentage points in the median, but by 19 to 28 in copper, TiN and AuAl₂, and in an earlier test by 38 in VN."}, "notes": ["The spectrum is that of independent particles, without local fields or spin–orbit coupling. The free electrons' damping isn't calculated, but taken as 0.1 eV. The transitions between bands are smeared by 0.1 eV, and their lifetimes, which would smooth peaks and dips, are left out.", "A reflectance is a flat surface's at normal incidence, and the colour is that of its mirror reflection in daylight. They and ε are means over polarisations. The film is free-standing and has that mean ε, and the sunlight is AM1.5G. The sphere is far smaller than the wavelength, and a value for a range is a mean over photon energy.", "The lowest plasmon is taken as the first energy at which ε₁ rises through zero with an ε₂ under 2, or under 5 if that zero is sharp. The strongest peak of energy loss can lie far higher. Over 8 eV ε₁ often grazes zero, so the plasmon can be many eV wide, and another zero could have counted. Its energy hasn't been tested against measurement."], "structure": {"cell": {"a": 6.603, "c": 5.582}, "sites": [["Rh", "6i", 0.2523, 0, 0.2471], ["Sn", "2c", "1/3", "2/3", 0], ["Sn", "3g", 0.5971, 0, 0.5], ["B", "1a", 0, 0, 0], ["B", "1b", 0, 0, 0.5]], "relaxed_in": "r²SCAN", "starting_structure": "a measured one from the Crystallography Open Database"}, "values": {"unscreened_plasma_energy_of_free_electrons_eV": 3.49, "least_unscreened_plasma_energy_over_polarisations_eV": 3.33, "polarisation_of_plasmon_and_onset": "along c", "lowest_plasmon_eV": 16.99, "interband_onset_eV": null, "reflectance_percent": {"450 nm": 45, "550 nm": 47, "633 nm": 50, "650 nm": 49}, "permittivity_at_633_nm": {"ε1": 3.8, "ε2": 18}, "interband_ε2": {"0.5 eV": 52, "0.75 eV": 48, "1 eV": 34, "1.25 eV": 19, "1.5 eV": 20, "2 eV": 18, "3 eV": 15, "5 eV": 11}, "colour_CIELAB": {"L*": 75, "a*": 1, "b*": 3, "C*": 3}, "sunlight_absorbed_by_an_opaque_piece_percent": 47, "daylight_through_a_10_nm_film_percent": 28, "width_of_hyperbolic_range_eV": 0.0, "absorption_of_a_small_sphere_in_water_um2_per_um3": {"400 to 700 nm": 13, "700 to 1350 nm": 6.3}, "mean_interband_ε2_from_800_to_2500_nm": 33}, "ground_state": {"method": "r²SCAN", "program": "dft", "energy_above_hull_meV_per_atom": 0, "magnetic_order": "none"}, "notes_on_the_results": {"notes": ["The DFT code found the electrons' ground state again for the spectrum, with its own PAW datasets, at the structure that an earlier build had relaxed. The spectrum's ε₁ includes, at each photon energy, the part from the empty bands above those that are summed, and from the atoms' cores where their datasets allow that.", "The free electrons' plasma energy is 3.49 eV (3.3 across c and 3.8 along c). The plasmon is given for light polarised along c, where the crystal conducts best. That polarisation's ε₁ first rises through zero at 1.04 eV, but with an ε₂ of 8.8 that is too damped to count as a plasmon. The lowest zero that is sharp, or has little loss, is the plasmon at 16.99 eV.", "For light polarised along c, the ε₂ of the transitions between bands is already over 1 at 0.3 eV, the lowest energy that is looked at, so no onset is given. A clear window, in which it stays under 1 just above the plasmon, is looked for only where the plasmon lies under 5 eV.", "At 633 nm, by axis, ε is 0.06 + 21i across c and 11 + 11i along c. Depending on the polarisation, it reflects 55% across c and 39% along c, a contrast of 15 points by the unrounded values.", "The absorption of a small sphere of it in water has no strong, clear peak between 0.5 and 5 eV, but rises to 47 μm² per μm³ by 5 eV. The sphere's plasmon needs ε₁ near −3.5 and a small ε₂.", "From 3.76 eV to 4.73 eV, ε₁ is negative for one polarisation and positive for another, and that is the widest of several such stretches. But to count as hyperbolic it has to be larger in size than ε₂ in both, and no such range is 0.05 eV wide. Within that stretch it comes nearest at 4.32 eV, where ε is −1.5 + 11i across c and 4.5 + 16i along c."]}, "run_times": {"this_property": ["r²SCAN single point with independent-particle optics (13 atoms, 392 k-points, 97 empty bands, k·p interpolation between the k-points): 38 s on 16 vCPUs (Intel Xeon)."]}}